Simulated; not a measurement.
{"formula": "CuInZrS3", "space_group": "P2_1/m", "property": "spin–orbit splittings at the band edges", "method": {"name": "r²SCAN with spin–orbit coupling", "program": "dft", "known_error": "In our tests on 11 semiconductors with no atom heavier than tellurium, r²SCAN's split-off energies were typically 5% under the measured ones (in Carrier and Wei, arXiv:cond-mat/0403409), while its gaps are usually too narrow, and its spin splittings have had only one test against measurement (Sakano et al., arXiv:1205.3005)."}, "notes": ["The bands, and so the gap, were made self-consistent with spin–orbit coupling, with no atom moved.", "The crystal has an inversion, which with time reversal keeps every level twofold, so no band's spins are split.", "Coordinates of k are in the reciprocal axes of the conventional cell.", "The remaining notes are on the crystal's structure and ground state.", "r²SCAN puts Cu's and Ag's filled d levels too high, so such a compound's gap is typically 0.6 to 1.1 eV too narrow, and can close."], "values": {"r²SCAN_gap_without_the_coupling_eV": 0.67, "r²SCAN_gap_with_the_coupling_eV": 0.67, "valence_top_at": "Γ", "conduction_bottom_at": "near k = (0.12, 0, 0.21)", "valence_spin_splitting_meV": 0, "valence_spin_splitting_coefficient_α_eV_Å": 0, "conduction_spin_splitting_meV": 0, "conduction_spin_splitting_coefficient_α_eV_Å": 0}, "structure": {"cell": {"a": 7.804, "b": 3.725, "c": 9.836, "beta": 112.27}, "sites": [["Cu", "2e", 0.0765, 0.25, 0.1023], ["In", "2e", 0.2819, 0.25, 0.8049], ["Zr", "2e", 0.6973, 0.25, 0.6631], ["S", "2e", 0.0774, 0.25, 0.3362], ["S", "2e", 0.5534, 0.25, 0.3725], ["S", "2e", 0.7623, 0.25, 0.9333]], "relaxed_in": "r²SCAN", "starting_structure": "a calculated one from the Open Quantum Materials Database"}, "ground_state": {"method": "r²SCAN", "program": "dft", "energy_above_hull_meV_per_atom": 49, "magnetic_order": "none"}, "notes_on_the_results": {"notes": ["Without the coupling, neither edge is a threefold level that lies clear of the other bands, so no split-off energy is given."]}, "run_times": {"this_property": ["r²SCAN+SOC single point with band energies (12 atoms, 60 k-points, with a search for the band edges over many further k-points): 18 s on 16 vCPUs (AMD EPYC)."]}}